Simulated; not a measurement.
{"formula": "Y15C19", "space_group": "P4/mnc", "property": "relaxed structure and formation energy", "method": {"name": "r²SCAN", "program": "dft", "known_error": "On alloys and other crystals with few anions or none in our tests, it missed measured formation enthalpies by 0.05 eV per atom and volumes by 1.5% on average. Its competing phases and elements may have used any of our builds. Put on one zero, their energies agreed within 0.13 meV per atom in nine of ten, but about one magnetic run in fifty ended in another state."}, "notes": ["A learned potential took the relaxation's first steps, and DFT finished it. No distortion of lower symmetry was looked for, except any that an order of spins or orbitals brings, so the crystal may be unstable against one.", "The hull is built from a list of measured and predicted phases of these elements, in the same method. Most of those were relaxed by a learned potential and then loosely by DFT, which in a few left the potential's cell as it was.", "In our tests the cohesive energies of 22 transition metals missed by 0.4 eV per atom on average, and a compound carries its elements' errors in proportion.", "The states at the Fermi level are averaged over about 0.1 eV.", "A label such as Y1 counts that element's sites, in the structure's order.", "The formation energy is relative to hcp Y (ferromagnetic in r²SCAN, unlike the real metal; the moments lower that metal by about 40 meV per Y atom) and graphite."], "values": {"formation_energy_eV_per_atom": -0.467, "energy_above_hull_meV_per_atom": 4, "cohesive_energy_eV_per_atom": 6.54, "band_gap_eV": 0.0, "states_at_fermi_level_per_eV_per_atom": 0.25, "unenhanced_sommerfeld_coefficient_mJ_per_K2_per_mol_of_atoms": 0.59, "density_g_per_cm3": 5.01, "volume_Å3_per_atom": 15.22, "magnetic_order": "none", "dimensions_of_bonding": 3, "is_polar": false, "nearest_neighbours_Å": {"C–C": 1.34, "Y–C": 2.32}, "neighbours": {"Y1": "6 C (2 at 2.52 and 4 at 2.62 Å) and 8 Y at 3.38 Å [YC₆ octahedron]", "Y2 and Y3": "6 C at 2.51 to 2.67 Å and 12 Y at 3.50 to 3.75 Å [YC₆ octahedron; more C from 3.35 Å]", "Y4": "7 C at 2.32 to 2.80 Å and 7 Y at 3.38 to 3.53 Å [1 more C at 3.17 Å]", "C1": "6 Y (4 at 2.54 and 2 at 2.62 Å)", "C2 and C4": "6 Y at 2.32 to 2.64 Å", "C3": "2 C at 1.34 Å (176° apart) and 4 Y (2 at 2.61 and 2 at 2.80 Å)", "C5": "1 C at 1.34 Å and 5 Y at 2.60 to 2.70 Å"}, "lowest_mixture_of_other_formulas": [{"formula": "Y3C4", "space_group": "P4/mnc", "share_of_atoms": 0.947, "formation_energy_eV_per_atom": -0.475, "structure_is_from": "the Materials Project"}, {"formula": "Y2C", "space_group": "R-3m", "share_of_atoms": 0.053, "formation_energy_eV_per_atom": -0.418, "structure_is_from": "the Materials Project"}], "energy_above_that_mixture_meV_per_atom": 4}, "structure": {"cell": {"a": 8.182, "c": 15.456}, "sites": [["Y", "2a", 0, 0, 0], ["Y", "4e", 0, 0, 0.3302], ["Y", "8h", 0.2035, 0.4076, 0], ["Y", "16i", 0.0979, 0.7158, 0.15], ["C", "2b", 0, 0, 0.5], ["C", "4e", 0, 0, 0.163], ["C", "8g", 0.3493, 0.8493, 0.25], ["C", "8h", 0.102, 0.697, 0], ["C", "16i", 0.0961, 0.3026, 0.3276]], "relaxed_in": "r²SCAN", "before_relaxation": {"source": "a calculated one from the Materials Project", "space_group": "P-42_1c", "cell": {"a": 8.194, "c": 15.544}, "sites": [["Y", "2a", 0, 0, 0], ["Y", "4c", 0, 0, 0.3306], ["Y", "8e", 0.0929, 0.2966, 0.4994], ["Y", "8e", 0.098, 0.7153, 0.1499], ["Y", "8e", 0.0979, 0.7154, 0.8495], ["C", "2b", 0, 0, 0.5], ["C", "4c", 0, 0, 0.1629], ["C", "8e", 0.0956, 0.3014, 0.3253], ["C", "8e", 0.0968, 0.3037, 0.6696], ["C", "8e", 0.1049, 0.6972, 0.9996], ["C", "8e", 0.1512, 0.3484, 0.7479]]}}, "notes_on_the_results": {"notes": ["The crystal's relaxation began in space group P-42_1c with 68 atoms in the primitive cell, and ended within 0.03 Å of the higher symmetry of space group P4/mnc.", "Through its 6 to 7 C, each Y shares faces with 0 to 2 Y, edges with 6 to 12 Y, and corners with 4 to 10 Y.", "No other structure of this formula was found to lie lower.", "No lower state came from starting with parallel spins."]}, "run_times": {"relaxation_and_ground_state": ["The learned potential PET-MAD, first guess at the structure, which DFT may not use (68 atoms): 16 s on 4 vCPUs (Intel Xeon).", "r²SCAN single point, 2 runs (68 atoms, spin-polarised): 27 s (8 k-points) and 36 s (36 k-points, light settings) on 16 vCPUs (AMD EPYC).", "r²SCAN single point (68 atoms, 36 k-points, light settings): 25 s on 4 vCPUs (AMD EPYC 9R45).", "r²SCAN single point (68 atoms, 36 k-points, spin-polarised, light settings): 3 s on one H100 GPU.", "r²SCAN relaxation, 2 runs (68 atoms): 39 s (100 k-points, 2 steps) and 93 s (75 k-points, 7 steps) on 16 vCPUs (AMD EPYC).", "r²SCAN single point with band energies (68 atoms, 75 k-points, bands at 43 k-points): 52 s on 16 vCPUs (AMD EPYC).", "Together these used 69 vCPU-minutes and 3 s of an H100."]}}